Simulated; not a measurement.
{"formula": "Sr4RhCu3", "space_group": "Pmm2", "property": "Bader charges", "method": {"name": "r²SCAN, with Bader's analysis of the density", "program": "our DFT code", "known_error": "In our tests on over 100 crystals, our DFT code's and VASP's mean charges of an element differed by 0.01 e in the median, and by about 0.3 e at most, in perchlorates, where our DFT code's match a calculation with all the electrons."}, "notes": ["Sites are numbered by element in the order of the structure's list, and are given only where an element's atoms differ by 0.05 e or more.", "A Bader charge is not an oxidation state: in a salt it's usually smaller, and in an alloy it also counts how the atoms share the space.", "Our own script averages the atoms' charges, and gives any maximum of the density on a bond between two like atoms of a non-metal or metalloid to those atoms.", "Electrons between the atoms, as in an electride, count as an atom's unless the density has a maximum there."], "structure": {"cell": {"a": 4.353, "b": 4.461, "c": 11.351}, "sites": [["Sr", "1a", 0, 0, 0], ["Sr", "1b", 0, 0.5, 0.4785], ["Sr", "1c", 0.5, 0, 0.7077], ["Sr", "1d", 0.5, 0.5, 0.2105], ["Rh", "1a", 0, 0, 0.2942], ["Cu", "1b", 0, 0.5, 0.8019], ["Cu", "1c", 0.5, 0, 0.4013], ["Cu", "1d", 0.5, 0.5, 0.901]], "relaxed_in": "r²SCAN", "starting_structure": "a calculated one from the Alexandria database"}, "values": {"mean_charges_e": {"Sr": 1.23, "Rh": -1.63, "Cu": -1.1}, "charges_of_unlike_sites_e": {"Cu1": -1.16, "Cu2": -1.0, "Cu3": -1.13}, "mean_basin_volumes_Å3": {"Sr": 22.9, "Rh": 35.5, "Cu": 31.0}}, "ground_state": {"method": "r²SCAN", "program": "our DFT code", "energy_above_hull_meV_per_atom": 43, "magnetic_order": "none"}, "run_times": {"this_property": ["Our DFT code, r²SCAN single point with Bader charges (8 atoms, 384 k-points): 54 s on 4 vCPUs (AMD EPYC)."]}}